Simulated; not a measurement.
{"formula": "Ti3Sn", "space_group": "Pm-3n", "property": "magnetic ordering temperature, exchange couplings and magnons", "method": {"name": "r²SCAN linear response, with a classical Monte Carlo", "program": "The DFT code and UppASD 6.0.2"}, "notes": ["The spins are turned slightly, with all the electrons free to relax, and the energy is mapped on E = −Σ J e·e over pairs of unit vectors, so a positive J favours parallel spins.", "The model leaves out anisotropy, which can hold a collinear order against a small gain.", "The Curie–Weiss temperature is much rougher than an ordering temperature, and can have the wrong sign where couplings compete.", "A coupling's neighbours are the number of such pairs that an atom of its first site has, on average.", "The values leave out spin–orbit coupling.", "The remaining notes are on the crystal's structure and ground state.", "r²SCAN can give a metal moments that are too large, or that the real one lacks, and can choose the wrong order."], "caution": "Some of these results are doubtful; see the notes after them.", "values": {"curie_temperature_K": null, "mean_field_temperature_K": null, "curie_weiss_temperature_K": 385, "model_keeps_the_order": false, "magnon_bandwidth_meV": null, "mean_spins_with_what_they_induce_μB": {"Ti": 1.18}, "chief_couplings": [{"pair": "Ti–Ti", "distance_Å": 2.63, "neighbours": 2, "J_meV": 30.5}, {"pair": "Ti–Ti", "distance_Å": 3.23, "neighbours": 8, "J_meV": -0.02}, {"pair": "Ti–Ti", "distance_Å": 4.93, "neighbours": 16, "J_meV": 5.8}, {"pair": "Ti–Ti", "distance_Å": 5.27, "neighbours": 2, "J_meV": -11.2}, {"pair": "Ti–Ti", "distance_Å": 5.27, "neighbours": 4, "J_meV": 1.1}, {"pair": "Ti–Ti", "distance_Å": 5.89, "neighbours": 4, "J_meV": -4.3}, {"pair": "Ti–Ti", "distance_Å": 5.89, "neighbours": 4, "J_meV": 2.5}, {"pair": "Ti–Ti", "distance_Å": 6.18, "neighbours": 8, "J_meV": -1.5}, {"pair": "Ti–Ti", "distance_Å": 7.22, "neighbours": 16, "J_meV": -1.0}]}, "structure": {"cell": {"a": 5.269}, "sites": [["Ti", "6c", 0.25, 0, 0.5], ["Sn", "2a", 0, 0, 0]], "relaxed_in": "r²SCAN", "starting_structure": "a calculated one from the Alexandria database"}, "ground_state": {"method": "r²SCAN", "program": "dft", "energy_above_hull_meV_per_atom": 0, "magnetic_order": "ferromagnetic"}, "notes_on_the_results": {"notes": ["In this calculation it is a metal. The moment on Sn (0.19 μB) counts as induced, and not as a spin. Induced moments are by Hirshfeld's partitioning.", "All of one atom's couplings add up to: Ti +99.6 meV. The model fades them out between 12 and 24 Å, and each sum is of the faded ones, though the chief couplings are given whole.", "Cooled in UppASD, the model ends in a spiral or canted state, 0.71 meV per spin below this order. That gain is 1.4% of the cooled state's energy. In that state the Ti–Ti pairs at 2.63 Å that are parallel in this order have a mean cosine of 0.00, and the Ti–Ti pairs at 4.93 Å that are parallel in this order have a mean cosine of +0.50.", "In a classical Monte Carlo (UppASD) the cooled state orders at 249 K, against 391 K in mean field. Since that state isn't the collinear order that was calculated, neither of its temperatures is given as a value. Couplings from small turns may not hold so far from the calculated order, so they suggest only that turning some spins would lower it. Moments this small change their size as they turn, which the model leaves out, so the temperatures may be wrong by a factor of two or more.", "The response is on a k-mesh of 686 points, with a smearing of 0.1 eV.", "A metal's distant couplings converge slowly. In our test on 142 metals of up to 16 atoms, by the force theorem, a k-mesh 1.5 times as fine, with the couplings faded out by 36 Å, changed the mean-field temperature by a median 1%. It changed those stiffnesses and magnon speeds that we would give as values by a median 3%, and one in ten by over 14%, and it reversed the order's stability against small turns in 9 of the metals."]}, "run_times": {"this_property": ["r²SCAN single point (8 atoms, 5×5×5 k-mesh, spin-polarised, light settings): 4 s on 4 vCPUs (AMD EPYC).", "r²SCAN single point with exchange couplings (8 atoms, 686 k-points, spin-polarised): 11 min on 16 vCPUs (Intel Xeon).", "UppASD, classical Heisenberg Monte Carlo temperature scan with the model's ground state (6 spins and 7,074 couplings per cell, supercells of some thousands of spins): 14 min on 4 vCPUs (AMD EPYC).", "Together these used 3.8 vCPU-hours."]}}